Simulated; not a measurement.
{"formula": "V6IrGa", "space_group": "Pm-3", "property": "electric field gradients and quadrupole couplings", "method": {"name": "r²SCAN", "program": "dft", "known_error": "In our tests on 74 crystals, 83 quadrupole couplings of various elements lay typically 10% from the measured ones, and within 25% four times in five, though small ones can be far off."}, "notes": ["The gradients are for atoms at rest. Vzz is the tensor's principal value of largest size. A coupling is the size of eQVzz/h, for the isotope's tabulated quadrupole moment Q (Stone, IAEA, INDC(NDS)-0833, 2021).", "Spin–orbit coupling is left out, which can move the gradients at and beside Ir. In our tests it moved some heavy elements' by next to nothing, and Bi's in Bi₂Se₃ by over half."], "structure": {"cell": {"a": 4.751}, "sites": [["V", "6f", 0.2468, 0, 0.5], ["Ir", "1a", 0, 0, 0], ["Ga", "1b", 0.5, 0.5, 0.5]], "relaxed_in": "r²SCAN", "starting_structure": "a calculated one from the Open Quantum Materials Database"}, "values": {"sites": {"V": {"Vzz_1e21_V_per_m2": -3.0, "asymmetry": 0.06, "Vzz_axis": "along ⟨100⟩", "isotope": "51V", "quadrupole_coupling_size_MHz": 3.77, "highest_NQR_line_MHz": 0.808}, "Ir": {"Vzz_1e21_V_per_m2": 0.0}, "Ga": {"Vzz_1e21_V_per_m2": 0.0}}}, "ground_state": {"method": "r²SCAN", "program": "dft", "energy_above_hull_meV_per_atom": 12, "magnetic_order": "none"}, "notes_on_the_results": {"notes": ["Among the atoms of V, Vzz lies along 3 different directions.", "By Löwdin's projections, V's d orbitals hold 4.00 electrons, and dxy + dx²−y² − (dxz + dyz)/2 − dz² is +0.15, with z along the axis of Vzz. These counts move charge from anions to cations, so they compare only between sites with like neighbours, and to about 0.03 electron. A positive imbalance makes Vzz more positive, but uneven p orbitals, which aren't counted, often outweigh it."]}, "run_times": {"this_property": ["r²SCAN single point with electric field gradients (8 atoms, 3,456 k-points): 10 s on 16 vCPUs (AMD EPYC).", "r²SCAN single point with electric field gradients (8 atoms, 2,000 k-points): 19 s on 4 vCPUs (AMD EPYC).", "r²SCAN single point (8 atoms, 864 k-points): 14 s on 4 vCPUs (AMD EPYC).", "Together these used 4.9 vCPU-minutes."]}}